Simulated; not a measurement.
{"formula": "KBaPO4", "space_group": "Pnma", "property": "surface energy and band edges", "of": {"face": "(0 0 1)", "termination": "Ba, with 2 O at 0.41 Å beneath it as cut"}, "method": {"name": "r²SCAN on a slab, with HSE06 for the band edges that are marked so", "program": "dft", "known_error": "In our tests on ten faces, ionisation energies were on average 0.4 eV off in HSE06 and 0.8 in r²SCAN, and up to 1.1 and 1.7 too low (MgO), and seven faces' affinities 0.3 and 0.4 eV off on average, and up to 0.9 and 1.2; the surface energy is untested."}, "notes": ["The cut breaks 13.7 Ba–O (2.70 to 2.82 Å) and 13.7 K–O (3.11 to 3.44 Å) bonds per nm², for the two new faces together.", "The slab is bare and stoichiometric. A learned potential (PET-OMat) chose its cut and starting positions, from which r²SCAN relaxed it, with its middle held. A reconstruction may have been missed.", "The remaining notes are on the crystal's structure and ground state.", "The gap in r²SCAN is typically 20 to 30% too narrow, by our tests."], "values": {"surface_energy_J_per_m2": 0.59, "ionisation_energy_eV": 4.68, "electron_affinity_eV": -1.23, "ionisation_energy_hse06_eV": 5.47, "electron_affinity_hse06_eV": -1.44, "tensile_surface_stress_averaged_over_directions_N_per_m": 0.1, "outer_atoms_move_out_from_slab_middle_A": {"Ba": -0.2}}, "structure": {"cell": {"a": 7.713, "b": 5.661, "c": 10.004}, "sites": [["K", "4c", 0.1606, 0.25, 0.0853], ["Ba", "4c", 0.4902, 0.25, 0.8062], ["P", "4c", 0.2362, 0.25, 0.4178], ["O", "4c", 0.0354, 0.25, 0.4152], ["O", "4c", 0.3016, 0.25, 0.5645], ["O", "8d", 0.1966, 0.5261, 0.8467]], "relaxed_in": "r²SCAN", "starting_structure": "a measured one from the Crystallography Open Database", "slab": {"atoms": 84, "thickness_A": 30.0, "surface_cell": {"a": 5.66, "b": 7.71, "gamma": 90.0}}}, "ground_state": {"method": "r²SCAN", "program": "dft", "energy_above_hull_meV_per_atom": 0, "magnetic_order": "none"}, "notes_on_the_results": {"notes": ["The slab's lowest empty level lies 1.6 eV below the crystal's conduction band. It isn't counted as a state of the face, since it is bound by under 0.7 eV, if at all, and so probably spreads into the vacuum."]}, "run_times": {"this_property": ["The learned potential PET-OMat, first guess at the structure, which DFT may not use (28 atoms): 10 s on 4 vCPUs (AMD EPYC).", "The learned potential PET-OMat, screening and relaxations of candidate slabs, 4 runs (at most 128 atoms): from 3.3 min (1 face) to 17 min (13 faces) on 16 vCPUs (AMD EPYC), summing to 32 min.", "r²SCAN relaxation in a fixed cell, 6 runs (cell with vacuum): from 28 s (56 atoms, 9 k-points, 6 steps) to 70 s (84 atoms, 6 k-points, 8 steps) on 16 vCPUs (AMD EPYC), summing to 4.6 min.", "r²SCAN single point, 7 runs (cell with vacuum): from 13 s (56 atoms, 6 k-points) to 46 s (84 atoms, 8 k-points) on 16 vCPUs (AMD EPYC), summing to 3.5 min.", "r²SCAN single point, 5 runs: from 16 s (28 atoms, 36 k-points) to 47 s (56 atoms, 6 k-points, cell with vacuum) on 4 vCPUs (AMD EPYC), summing to 2.2 min.", "r²SCAN single point with band energies, 3 runs (84 atoms, cell with vacuum): from 62 s (8 k-points, bands at 18 k-points) to 1.9 min (12 k-points, bands at 22 k-points) on 16 vCPUs (AMD EPYC), summing to 4.2 min.", "r²SCAN single point with band energies, 2 runs (28 atoms, bands at 1 k-point): 14 s (16 k-points) and 15 s (18 k-points) on 4 vCPUs (AMD EPYC).", "HSE06 single point with band energies (28 atoms, 18 k-points, bands at 1 k-point): 20 s on 16 vCPUs (AMD EPYC).", "HSE06 single point, 3 runs (56 atoms, cell with vacuum): from 46 s (3 k-points) to 81 s (6 k-points) on 16 vCPUs (AMD EPYC), summing to 3.3 min.", "Together these used 13 vCPU-hours.", "These runs were for 3 cuts of its faces together."]}}